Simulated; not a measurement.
{"formula": "Ni5P2", "space_group": "P6_3cm", "property": "relaxed structure and formation energy", "method": {"name": "r²SCAN", "program": "dft", "known_error": "On compounds other than oxides and halides in our tests, it missed measured formation enthalpies by 0.06 eV per atom and volumes by 1.6% on average. Its competing phases and elements may have used any of our builds. Put on one zero, their energies agreed within 0.13 meV per atom in nine of ten, but about one magnetic run in fifty ended in another state."}, "notes": ["A learned potential took the relaxation's first steps, and DFT finished it. No distortion of lower symmetry was looked for, except any that an order of spins or orbitals brings, so the crystal may be unstable against one.", "The hull is built from a list of measured and predicted phases of these elements, in the same method. Most of those were relaxed by a learned potential and then loosely by DFT, which in a few left the potential's cell as it was.", "In our tests the cohesive energies of 22 transition metals missed by 0.4 eV per atom on average, and a compound carries its elements' errors in proportion.", "The states at the Fermi level are averaged over about 0.1 eV.", "A label such as Ni1 counts that element's sites, in the structure's order.", "The formation energy is relative to ferromagnetic fcc Ni and black P (measured enthalpies usually start from red P or else from white P, which lies higher)."], "structure": {"cell": {"a": 6.515, "c": 12.131}, "sites": [["Ni", "2a", 0, 0, 0], ["Ni", "4b", "1/3", "2/3", 0.1385], ["Ni", "6c", 0.2332, 0, 0.1727], ["Ni", "6c", 0.3085, 0, 0.3804], ["Ni", "6c", 0.3826, 0, 0.7702], ["Ni", "6c", 0.383, 0, 0.9892], ["P", "2a", 0, 0, 0.3093], ["P", "4b", "1/3", "2/3", 0.3398], ["P", "6c", 0.3252, 0, 0.5734]], "relaxed_in": "r²SCAN", "before_relaxation": {"source": "a calculated one from the Materials Project", "space_group": "P6_3cm", "cell": {"a": 6.547, "c": 12.24}, "sites": [["Ni", "2a", 0, 0, 0], ["Ni", "4b", "1/3", "2/3", 0.1377], ["Ni", "6c", 0.2351, 0, 0.1708], ["Ni", "6c", 0.3061, 0, 0.3785], ["Ni", "6c", 0.3825, 0, 0.7695], ["Ni", "6c", 0.3849, 0, 0.9863], ["P", "2a", 0, 0, 0.306], ["P", "4b", "1/3", "2/3", 0.3425], ["P", "6c", 0.3248, 0, 0.5722]]}}, "values": {"formation_energy_eV_per_atom": -0.46, "energy_above_hull_meV_per_atom": 17, "cohesive_energy_eV_per_atom": 4.75, "band_gap_eV": 0.0, "states_at_fermi_level_per_eV_per_atom": 0.38, "unenhanced_sommerfeld_coefficient_mJ_per_K2_per_mol_of_atoms": 0.89, "density_g_per_cm3": 7.94, "volume_Å3_per_atom": 10.62, "magnetic_order": "none", "dimensions_of_bonding": 3, "is_polar": true, "nearest_neighbours_Å": {"Ni–P": 2.16}, "neighbours": {"Ni1": "4 P (3 at 2.30 and 1 at 2.31 Å) and 9 Ni (3 at 2.48, 3 at 2.50 and 3 at 2.59 Å) [NiP₄ tetrahedron, angles 106 to 113°]", "Ni2 and Ni5": "4 P at 2.20 to 2.54 Å and 9 Ni at 2.42 to 2.77 Å [NiP₄ tetrahedron, uneven bonds, angles 92 to 118°]", "Ni3": "3 P (2 at 2.24 and 1 at 2.25 Å) and 10 Ni at 2.43 to 2.77 Å", "Ni4": "4 P (1 at 2.19, 2 at 2.31 and 1 at 2.34 Å) and 8 Ni at 2.40 to 2.65 Å [NiP₄ tetrahedron, angles 101 to 116°]", "Ni6": "5 P (1 at 2.16, 2 at 2.54 and 2 at 2.72 Å) and 8 Ni at 2.40 to 2.72 Å", "P1 and P3": "10 Ni at 2.16 to 2.54 Å", "P2": "10 Ni at 2.20 to 2.72 Å"}, "lowest_mixture_of_other_formulas": [{"formula": "Ni12P5", "space_group": "I4/m", "share_of_atoms": 0.809, "formation_energy_eV_per_atom": -0.485, "structure_is_from": "the Materials Project"}, {"formula": "Ni3P", "space_group": "I-4", "share_of_atoms": 0.191, "formation_energy_eV_per_atom": -0.438, "structure_is_from": "the Materials Project"}], "energy_above_that_mixture_meV_per_atom": 17}, "measured": ["Measured on Ni5P2 (phase not stated): density 7.5 g/cm³.", "Measured on Ni5P2 (P-3): density 7.28 g/cm³.", "Measured on Ni5P2 (phase not stated): formation enthalpy -93.5 kcal/mol (298 K).", "Measured on Ni5P2 (phase not stated): formation enthalpy -97.7 kcal/mol (298 K)."], "notes_on_the_results": {"notes": ["Through its 3 to 5 P, each Ni shares a face with 0 to 1 Ni, edges with 6 to 11 Ni, and corners with 15 to 24 Ni (Ni–P–Ni 69 to 174°).", "Another structure of this formula, one built by analogy in space group Ibam, lies 11 meV per atom above the crystal.", "The relaxed crystal is itself among the listed phases, one from the Materials Project, and the Materials Project or the COD lists a sample in its space group.", "No lower state came from starting with parallel or opposed spins."]}, "run_times": {"relaxation_and_ground_state": ["The learned potential PET-OMat, first guess at the structure, which DFT may not use (42 atoms): 11 s on 4 vCPUs (AMD EPYC).", "r²SCAN single point, 6 runs (42 atoms): from 58 s (32 k-points, spin-polarised) to 4.7 min (256 k-points) on 4 vCPUs, summing to 17 min.", "r²SCAN single point, 9 runs (light settings): from 17 s (42 atoms, 108 k-points) to 3.4 min (84 atoms, 72 k-points, spin-polarised) on 16 vCPUs, summing to 13 min.", "r²SCAN relaxation (42 atoms, 108 k-points, 5 steps): 4.0 min on 4 vCPUs (Intel Xeon Platinum 8259CL).", "r²SCAN single point with band energies (42 atoms, 144 k-points, bands at 64 k-points): 5 s on one H100 GPU.", "Together these used 4.8 vCPU-hours and 5 s of an H100."]}}